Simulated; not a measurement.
{"formula": "CrPd9Al2", "space_group": "P4/mmm", "property": "relaxed structure and formation energy", "method": {"name": "r²SCAN", "program": "dft", "known_error": "On magnetic metals in our tests, it missed measured formation enthalpies by 0.08 eV per atom and volumes by 2% on average. Its competing phases and elements may have used any of our builds. Put on one zero, their energies agreed within 0.13 meV per atom in nine of ten, but about one magnetic run in fifty ended in another state."}, "notes": ["A learned potential took the relaxation's first steps, and DFT finished it. No distortion of lower symmetry was looked for, except any that an order of spins or orbitals brings, so the crystal may be unstable against one.", "The hull is built from a list of measured and predicted phases of these elements, in the same method. Most of those were relaxed by a learned potential and then loosely by DFT, which in a few left the potential's cell as it was.", "In our tests the cohesive energies of 22 transition metals missed by 0.4 eV per atom on average, and a compound carries its elements' errors in proportion.", "The states at the Fermi level are averaged over about 0.1 eV.", "A label such as Pd1 counts that element's sites, in the structure's order.", "The formation energy is relative to antiferromagnetic bcc Cr, fcc Pd (ferromagnetic in r²SCAN, unlike the real metal; the moments lower that metal by about 10 meV per Pd atom) and fcc Al.", "Our list of phases has no other structure of this formula, so none was compared.", "r²SCAN puts the magnetic metals Cr, Fe and Co too low in energy beside many of their compounds, so one that has been made can seem unstable, most of all where that element is among its competing phases. In our tests, the formation energies of CoSb, Co₂P, Zr₂Co, HfCo₂, FeGe, FeSi and Cr₃Si lay about 0.1 to 0.2 eV per atom above measured ones, but those of Pt's alloys with Cr or Fe (CrPt₃, FePt, FePt₃ and Fe₃Pt) lay about as far below.", "r²SCAN can give a metal moments that are too large, or that the real one lacks, and can choose the wrong order."], "values": {"formation_energy_eV_per_atom": -0.457, "energy_above_hull_meV_per_atom": 31, "cohesive_energy_eV_per_atom": 4.42, "band_gap_eV": 0.0, "states_at_fermi_level_per_eV_per_atom": 0.75, "unenhanced_sommerfeld_coefficient_mJ_per_K2_per_mol_of_atoms": 1.77, "density_g_per_cm3": 10.09, "volume_Å3_per_atom": 14.59, "magnetic_order": "antiferromagnetic", "kind_of_order_is_decided_in_this_method": true, "net_moment_μB_per_formula_unit": 0.0, "dimensions_of_bonding": 3, "is_polar": false, "nearest_neighbours_Å": {"Pd–Al": 2.72, "Pd–Pd": 2.72, "Cr–Pd": 2.75}, "neighbours": {"Cr": "12 Pd (4 at 2.75 and 8 at 2.76 Å) [cuboctahedron]", "Pd1": "4 Cr at 2.75 Å and 8 Pd at 2.76 Å [cuboctahedron]", "Pd2": "4 Al at 2.72 Å and 8 Pd (4 at 2.74 and 4 at 2.75 Å) [cuboctahedron]", "Pd3": "8 Pd (4 at 2.72 and 4 at 2.74 Å) and 4 Al at 2.75 Å [cuboctahedron]", "Pd4": "8 Pd (2 at 2.72, 4 at 2.75 and 2 at 2.76 Å), 2 Al at 2.75 Å and 2 Cr at 2.76 Å [cuboctahedron]", "Al": "12 Pd (4 at 2.72 and 8 at 2.75 Å) [cuboctahedron]"}, "shortest_distances_of_other_pairs_Å": {"Al–Al": 3.79, "Cr–Cr": 3.89, "Cr–Al": 3.89}, "lowest_mixture_of_other_formulas": [{"formula": "Pd13Al5", "space_group": "C2/m", "share_of_atoms": 0.5, "formation_energy_eV_per_atom": -0.714, "structure_is_by_analogy": true}, {"formula": "CrPd3", "space_group": "Pm-3m", "share_of_atoms": 0.333, "formation_energy_eV_per_atom": -0.161, "structure_is_from": "the Materials Project"}, {"formula": "Pd5Al", "space_group": "Pnma", "share_of_atoms": 0.167, "formation_energy_eV_per_atom": -0.463, "structure_is_from": "the Materials Project"}], "energy_above_that_mixture_meV_per_atom": 31}, "structure": {"cell": {"a": 3.889, "c": 11.573}, "sites": [["Cr", "1a", 0, 0, 0], ["Pd", "1c", 0.5, 0.5, 0], ["Pd", "2e", 0, 0.5, 0.5], ["Pd", "2h", 0.5, 0.5, 0.3337], ["Pd", "4i", 0, 0.5, 0.1688], ["Al", "2g", 0, 0, 0.3363]], "relaxed_in": "r²SCAN", "before_relaxation": {"source": "a calculated one from the Alexandria database", "space_group": "P4/mmm", "cell": {"a": 3.909, "c": 11.701}, "sites": [["Cr", "1a", 0, 0, 0], ["Pd", "1c", 0.5, 0.5, 0], ["Pd", "2e", 0, 0.5, 0.5], ["Pd", "2h", 0.5, 0.5, 0.3332], ["Pd", "4i", 0, 0.5, 0.1676], ["Al", "2g", 0, 0, 0.3358]]}}, "run_times": {"relaxation_and_ground_state": ["The learned potential PET-OMat, first guess at the structure, which DFT may not use (12 atoms): 10 s on 4 vCPUs (AMD EPYC).", "r²SCAN single point, 5 runs (12 atoms, spin-polarised): from 16 s (50 k-points) to 21 s (256 k-points, light settings) on 4 vCPUs (AMD EPYC), summing to 90 s.", "r²SCAN single point, 7 runs (spin-polarised): from 12 s (24 atoms, 100 k-points, light settings) to 31 s (24 atoms, 294 k-points) on 16 vCPUs (AMD EPYC), summing to 2.2 min.", "r²SCAN relaxation, 4 runs (spin-polarised): from 15 s (12 atoms, 256 k-points, 5 steps) to 38 s (24 atoms, 128 k-points, 5 steps) on 16 vCPUs (AMD EPYC), summing to 1.7 min.", "r²SCAN single point with band energies (24 atoms, 294 k-points, bands at 72 k-points, spin-polarised): 59 s on 16 vCPUs (AMD EPYC).", "Together these used 85 vCPU-minutes."]}}